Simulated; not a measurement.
{"formula": "SrTe", "space_group": "Fm-3m", "property": "relaxed structure and ground state", "method": {"name": "PBE+D3", "program": "dft", "in_general": "The crystal is relaxed with density functional theory in a plane-wave PAW code, using PBE+D3, with spin. That is PBE, a GGA functional, with the D3(BJ) correction for dispersion forces. DFT starts from a learned potential's guess (PET-MAD or PET-OMat) where that lies near the starting structure, and from the starting structure too where the guess goes far. A few collinear magnetic orders are tried wherever a moment survives, and the relaxation keeps the starting symmetry unless such an order lowers it. All this is at 0 K, for perfectly ordered crystals, without zero-point energy, spin–orbit coupling or a Hubbard U.", "caveats": ["Spin–orbit coupling, which is left out, may narrow this gap. In our tests on 257 tellurides, pooled over methods from PBE and r²SCAN to hybrids and G₀W₀, it took 0.2 eV off the gap in the median, and up to 0.6."]}, "values": {"volume_Å3_per_atom": 36.22, "density_g_per_cm3": 4.93, "formation_energy_eV_per_atom": -1.768, "band_gap_eV": 1.67, "least_direct_gap_eV": 2.42, "magnetic_order": "none"}, "structure": {"cell": {"a": 6.617}, "sites": [["Sr", "4a", 0, 0, 0], ["Te", "4b", 0.5, 0.5, 0.5]], "relaxed_in": "PBE+D3", "starting_structure": "a calculated one from the Materials Project", "before_relaxation": {"space_group": "Fm-3m", "cell": {"a": 6.712}, "sites": [["Sr", "4a", 0, 0, 0], ["Te", "4b", 0.5, 0.5, 0.5]]}}, "notes_on_the_results": {"notes": ["Relaxed SrTe: space group Fm-3m, 2 atoms in the primitive cell, 36.22 Å³ per atom, 4.93 g/cm³", "Neighbours: Sr has 6 Te at 3.31 Å [SrTe₆ octahedron]. Te has 6 Sr at 3.31 Å.", "Formation energy: −1.768 eV per atom, from fcc Sr (space group Fm-3m) and trigonal Te (space group P3_121).", "Magnetism: no moments survive from a start with parallel spins.", "Band gap (PBE+D3): 1.67 eV, indirect, from Γ to X. The least direct gap is 2.42 eV, at X. Spin–orbit coupling, which is left out, may narrow this gap. In our tests on 257 tellurides, pooled over methods from PBE and r²SCAN to hybrids and G₀W₀, it took 0.2 eV off the gap in the median, and up to 0.6."]}, "run_times": {"this_calculation": ["PBE+D3 single point (2 atoms, 5×5×5 k-mesh, spin-polarised): 2 s on 4 vCPUs (AMD EPYC).", "PBE+D3 relaxation, 2 runs (2 atoms): 2 s (5×5×5 k-mesh, 4 steps) and 5 s (8×8×8 k-mesh, 3 steps) on 4 vCPUs (Intel Xeon).", "PBE+D3 single point with band energies, 3 runs (2 atoms, 5×5×5 k-mesh): from 1 s (bands at 47 k-points) to 1 s (bands at 6 k-points) on 4 vCPUs, summing to 3 s.", "s-dftd3, D3 dispersion energies at several volumes (2 atoms): 1 s on 4 vCPUs (AMD EPYC).", "Together these used 52 vCPU-seconds."]}}